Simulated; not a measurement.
{"material": "amorphous Ta₀.₇Ca₀.₃O₁.₄₉N₀.₃₇ on GaN", "family": "amorphous insulators on GaN and silicon carbide", "design": {"channel": "GaN", "host": "Ta", "guest": "Ca", "share": 0.3, "nitrogen": 0.2}, "what": "one cell of amorphous Ta₀.₇Ca₀.₃O₁.₄₉N₀.₃₇", "formula": "Ca11Ta25N13O54", "method": "Quenched from the melt with the learned potential PET-MAD, which also gave the vibrations, and relaxed with its cell in r²SCAN (our DFT code). The gap with vibrations is from one snapshot, so its difference from the gap at rest is noisy. A gap is at Γ. It passes over one filled level for every 20 anions, and up to as many empty ones that are spread over fewer than ten atoms. The optical permittivity is from r²SCAN in VASP.", "check_against_measurements": {"summary": "Barriers for holes were compared with 18 photoemission values from three groups, mostly of simple oxides on GaN. A change of insulator within one group's values was 0.63 eV off, against 1.03 eV for predicting no change, but among the metal oxides alone it was hardly better than predicting no change. Barriers for electrons failed the same check (1.6 eV off, no better than no change), and oxynitrides, the interface's own dipole and the other properties are unchecked.", "properties": {"barrier for holes": {"bar": "missed, with an error in a change of 0.63 eV, where 0.5 was allowed and predicting no change gives 1.03", "least_change_taken_as_resolved": "0.65 eV"}}, "failed": {"barrier for electrons": "an error in a change of 1.63 eV, against a bar of 0.50 and 1.60 for predicting no change"}}, "known_limit": "Against 12 measured cases on GaN and SiC, ten of this method's conduction edges were within about 0.8 eV, as often high as low. MgO's was about 3 eV too low, and that of an oxide of Al and Ti 1.5 eV too high. So a change in the barrier for electrons between insulators was no better than predicting none.", "caveats": ["By our own rule, a cell is partly crystallised if its cations' strongest Bragg peak is over half a perfect crystal's. Glassy ones have 0.15 to 0.4 of it, and some lie between.", "The hybrid's gaps of these glasses can miss those of real films by about 2 eV either way. Silica's is 9.9 eV against a measured 8.9 (Afanas'ev and Stesmans, 2000), and MgO's barriers on GaN are 2.3 eV for holes and 0.1 for electrons, against a measured 1.2 and 2.8 (Supardan and colleagues, 2019)."], "quench_ps": 13.8, "partly_crystallised": false, "density_g_cm3": 6.679, "optical_permittivity_zz": 4.28, "gap_ev": {"r2scan": 3.112, "hse06": 3.932, "dielectric_dependent_pbe0": 4.557, "dielectric_dependent_pbe0_with_vibrations": 4.641}, "cations": {"Ca": {"anions_around": 6.0, "median_bond_angstrom": 2.39}, "Ta": {"anions_around": 5.6, "median_bond_angstrom": 1.987}}, "largest_force_left_ev_angstrom": 0.03, "structure_from_learned_potential": {"lattice_angstrom": [[11.469, 0.0, 0.0], [0.0, 11.469, 0.0], [0.0, 0.0, 11.469]], "sites_fractional": [["Ca", 0.3886, 0.7167, 0.1271], ["Ca", 0.9585, 0.1378, 0.5401], ["O", 0.3318, 0.7316, 0.9195], ["O", 0.8838, 0.6396, 0.9396], ["O", 0.6812, 0.5128, 0.2022], ["O", 0.4432, 0.4532, 0.5018], ["O", 0.1262, 0.3852, 0.2211], ["Ta", 0.8638, 0.2705, 0.795], ["O", 0.9653, 0.5382, 0.6995], ["N", 0.4069, 0.2954, 0.9503], ["Ca", 0.684, 0.7808, 0.5387], ["O", 0.1295, 0.798, 0.2881], ["Ta", 0.0917, 0.7442, 0.1398], ["O", 0.6771, 0.2851, 0.3107], ["Ta", 0.5126, 0.517, 0.8699], ["Ta", 0.9287, 0.8057, 0.9264], ["Ta", 0.9899, 0.4313, 0.5311], ["Ta", 0.5685, 0.1696, 0.2193], ["O", 0.5076, 0.8985, 0.543], ["N", 0.7429, 0.0936, 0.2035], ["Ca", 0.3361, 0.2759, 0.4978], ["O", 0.1083, 0.0893, 0.6406], ["Ta", 0.2359, 0.0927, 0.73], ["O", 0.5508, 0.7893, 0.0486], ["N", 0.9922, 0.1565, 0.301], ["Ta", 0.7898, 0.9963, 0.3324], ["O", 0.7616, 0.8673, 0.9234], ["O", 0.5005, 0.5949, 0.7089], ["O", 0.9244, 0.9031, 0.3222], ["N", 0.6503, 0.6357, 0.8676], ["O", 0.4136, 0.5434, 0.2498], ["Ca", 0.1863, 0.0138, 0.2676], ["O", 0.3687, 0.0371, 0.6416], ["Ta", 0.0218, 0.6921, 0.6288], ["O", 0.232, 0.1894, 0.3614], ["Ta", 0.5746, 0.2662, 0.8885], ["Ta", 0.2496, 0.864, 0.9273], ["O", 0.9268, 0.3151, 0.6453], ["O", 0.2807, 0.1339, 0.1346], ["O", 0.6606, 0.9117, 0.3795], ["N", 0.8878, 0.7542, 0.7327], ["Ta", 0.6132, 0.7962, 0.9067], ["Ta", 0.1028, 0.2861, 0.3408], ["N", 0.6109, 0.4089, 0.9853], ["O", 0.35, 0.4833, 0.8192], ["O", 0.3174, 0.9378, 0.4015], ["Ta", 0.8462, 0.9502, 0.7144], ["O", 0.5066, 0.8731, 0.8016], ["O", 0.9533, 0.8437, 0.0819], ["O", 0.5143, 0.1161, 0.817], ["O", 0.6065, 0.1287, 0.6118], ["O", 0.4912, 0.0185, 0.245], ["Ta", 0.6506, 0.2157, 0.479], ["O", 0.972, 0.6572, 0.2274], ["Ta", 0.572, 0.4868, 0.6132], ["Ta", 0.5422, 0.4558, 0.1389], ["O", 0.1656, 0.6869, 0.6948], ["O", 0.095, 0.7639, 0.9275], ["O", 0.4692, 0.7605, 0.3207], ["Ta", 0.3661, 0.128, 0.0061], ["O", 0.7346, 0.2107, 0.8956], ["N", 0.5632, 0.3791, 0.7587], ["Ca", 0.2606, 0.8349, 0.5722], ["O", 0.5896, 0.6125, 0.4731], ["O", 0.2843, 0.2586, 0.6901], ["O", 0.676, 0.3707, 0.5312], ["N", 0.133, 0.3649, 0.4964], ["O", 0.823, 0.4319, 0.8416], ["Ca", 0.7596, 0.5281, 0.3819], ["Ta", 0.526, 0.0022, 0.6925], ["Ta", 0.2793, 0.326, 0.8477], ["O", 0.816, 0.7174, 0.4096], ["O", 0.8894, 0.9456, 0.5651], ["N", 0.9127, 0.3699, 0.392], ["O", 0.542, 0.1441, 0.0504], ["O", 0.9572, 0.9522, 0.8486], ["N", 0.2347, 0.1535, 0.8884], ["O", 0.0608, 0.8104, 0.5151], ["O", 0.8578, 0.3009, 0.1282], ["O", 0.4418, 0.5475, 0.0273], ["O", 0.3725, 0.9653, 0.9703], ["Ta", 0.8498, 0.2484, 0.282], ["Ca", 0.2659, 0.4334, 0.1125], ["Ca", 0.8629, 0.1206, 0.0294], ["Ta", 0.8187, 0.5928, 0.7804], ["N", 0.4834, 0.315, 0.1942], ["O", 0.1675, 0.4049, 0.9326], ["O", 0.7262, 0.5674, 0.6434], ["O", 0.2224, 0.9232, 0.7744], ["N", 0.7877, 0.131, 0.4368], ["O", 0.6868, 0.9195, 0.6921], ["Ta", 0.4352, 0.6022, 0.4043], ["Ca", 0.1908, 0.5932, 0.8708], ["N", 0.9988, 0.5981, 0.4831], ["O", 0.8425, 0.116, 0.7168], ["Ca", 0.8116, 0.4731, 0.0463], ["O", 0.972, 0.2286, 0.8953], ["Ta", 0.9737, 0.7416, 0.3753], ["Ta", 0.4737, 0.9158, 0.3757], ["O", 0.2022, 0.8747, 0.0929], ["O", 0.3172, 0.6697, 0.4787], ["O", 0.5127, 0.1702, 0.3998], ["O", 0.195, 0.6255, 0.0993]]}, "structure_after_r2scan": {"lattice_angstrom": [[12.399, 0.087, -0.349], [0.087, 10.639, 0.001], [-0.349, 0.001, 11.338]], "sites_fractional": [["Ca", 0.4138, 0.7907, 0.099], ["Ca", 0.9711, 0.048, 0.5377], ["O", 0.2957, 0.8245, 0.9201], ["O", 0.8519, 0.6166, 0.9831], ["O", 0.6518, 0.4957, 0.1907], ["O", 0.4538, 0.4355, 0.4912], ["O", 0.0657, 0.4248, 0.2035], ["Ta", 0.8787, 0.2418, 0.7944], ["O", 0.935, 0.5312, 0.6952], ["N", 0.4282, 0.3292, 0.9381], ["Ca", 0.6589, 0.754, 0.5735], ["O", 0.168, 0.8876, 0.2879], ["Ta", 0.1222, 0.7932, 0.1579], ["O", 0.684, 0.2469, 0.3001], ["Ta", 0.5072, 0.5054, 0.8449], ["Ta", 0.9257, 0.7721, 0.9772], ["Ta", 0.9393, 0.4363, 0.5356], ["Ta", 0.6049, 0.1187, 0.1946], ["O", 0.5048, 0.8785, 0.546], ["N", 0.7535, 0.0353, 0.2009], ["Ca", 0.2684, 0.423, 0.5284], ["O", 0.1563, 0.066, 0.553], ["Ta", 0.2374, 0.098, 0.6905], ["O", 0.5826, 0.7879, 0.0506], ["N", 0.0081, 0.1672, 0.2971], ["Ta", 0.7846, 0.9264, 0.3301], ["O", 0.7687, 0.868, 0.9332], ["O", 0.5106, 0.5928, 0.6883], ["O", 0.9381, 0.9128, 0.3783], ["N", 0.6519, 0.6242, 0.8605], ["O", 0.4166, 0.5086, 0.2336], ["Ca", 0.2203, 0.0991, 0.2801], ["O", 0.3624, 0.011, 0.6543], ["Ta", 0.9822, 0.6995, 0.6471], ["O", 0.2164, 0.3007, 0.3613], ["Ta", 0.6018, 0.2394, 0.8831], ["Ta", 0.2333, 0.9783, 0.941], ["O", 0.9284, 0.2927, 0.6443], ["O", 0.2775, 0.2384, 0.1297], ["O", 0.6607, 0.8774, 0.4063], ["N", 0.8815, 0.7308, 0.7875], ["Ta", 0.6287, 0.7968, 0.9062], ["Ta", 0.0665, 0.3356, 0.3388], ["N", 0.6213, 0.3925, 0.9758], ["O", 0.3498, 0.4969, 0.7847], ["O", 0.3534, 0.9833, 0.3857], ["Ta", 0.8354, 0.919, 0.7684], ["O", 0.5048, 0.8638, 0.8137], ["O", 0.955, 0.8534, 0.1237], ["O", 0.508, 0.1216, 0.7953], ["O", 0.6116, 0.0973, 0.5998], ["O", 0.5212, 0.9699, 0.2089], ["Ta", 0.6701, 0.1772, 0.4692], ["O", 0.0521, 0.6725, 0.2571], ["Ta", 0.5797, 0.4631, 0.6012], ["Ta", 0.5296, 0.437, 0.1092], ["O", 0.1141, 0.6861, 0.7218], ["O", 0.0691, 0.718, 0.9849], ["O", 0.4595, 0.7586, 0.3157], ["Ta", 0.3907, 0.1856, 0.0458], ["O", 0.742, 0.1809, 0.8572], ["N", 0.5665, 0.364, 0.7445], ["Ca", 0.2386, 0.8379, 0.4747], ["O", 0.5897, 0.5994, 0.4536], ["O", 0.2503, 0.2816, 0.6819], ["O", 0.6813, 0.3458, 0.5231], ["N", 0.0799, 0.432, 0.4967], ["O", 0.8295, 0.4062, 0.8522], ["Ca", 0.7427, 0.5463, 0.3579], ["Ta", 0.5196, 0.9861, 0.6916], ["Ta", 0.2884, 0.3407, 0.8485], ["O", 0.8169, 0.7427, 0.2988], ["O", 0.9012, 0.8678, 0.6215], ["N", 0.8859, 0.3677, 0.3782], ["O", 0.5746, 0.122, 0.0195], ["O", 0.9458, 0.9385, 0.8953], ["N", 0.2792, 0.1531, 0.8832], ["O", 0.0671, 0.7714, 0.5071], ["O", 0.846, 0.2505, 0.1283], ["O", 0.4604, 0.5697, 0.0006], ["O", 0.3564, 0.0084, 0.0585], ["Ta", 0.8537, 0.2117, 0.2894], ["Ca", 0.2321, 0.4526, 0.1502], ["Ca", 0.9548, 0.0765, 0.0628], ["Ta", 0.7977, 0.575, 0.8014], ["N", 0.4975, 0.2671, 0.1655], ["O", 0.2006, 0.4307, 0.9431], ["O", 0.72, 0.5555, 0.6481], ["O", 0.1594, 0.9847, 0.7823], ["N", 0.8019, 0.0912, 0.4349], ["O", 0.6809, 0.9012, 0.7248], ["Ta", 0.4413, 0.5876, 0.3796], ["Ca", 0.2145, 0.6405, 0.8833], ["N", 0.9025, 0.6202, 0.4893], ["O", 0.8701, 0.0796, 0.71], ["Ca", 0.7937, 0.437, 0.0608], ["O", 0.9837, 0.204, 0.902], ["Ta", 0.9662, 0.7333, 0.3764], ["Ta", 0.4921, 0.9265, 0.3759], ["O", 0.1354, 0.9645, 0.0624], ["O", 0.3133, 0.6282, 0.4456], ["O", 0.5512, 0.106, 0.3737], ["O", 0.2422, 0.693, 0.1305]]}, "run_times": ["r²SCAN and HSE06 on the channel's crystal in our DFT code (4 atoms): 11 s on 16 vCPUs (Intel Xeon).", "melt, quench and vibrations of the glass with PET-MAD, 6 runs (103 atoms): 727 to 2,045 s each on 4 vCPUs (AMD EPYC, Intel Xeon).", "r²SCAN relaxation of the glass in our DFT code, 6 runs (103 atoms): 327 to 917 s each on 16 vCPUs (Intel Xeon).", "levels of the glass in our DFT code, once with HSE06 and twice with dielectric-dependent PBE0, 6 runs (103 atoms): 311 to 1,018 s each on 16 vCPUs (Intel Xeon).", "melt and quench of the insulator on the channel with PET-MAD, 10 runs (282 atoms): 662 to 3,129 s each on 16 vCPUs (AMD EPYC, Intel Xeon).", "r²SCAN relaxation of the stack in our DFT code, 10 runs (372 atoms): 605 to 873 s each on 16 vCPUs (Intel Xeon)."]}